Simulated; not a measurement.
{"formula": "V5TcSi2", "space_group": "P-4m2", "property": "relaxed structure and formation energy", "method": {"name": "r²SCAN", "program": "dft", "known_error": "On alloys and other crystals with few anions or none in our tests, it missed measured formation enthalpies by 0.05 eV per atom and volumes by 1.5% on average. Its competing phases and elements may have used any of our builds. Put on one zero, their energies agreed within 0.13 meV per atom in nine of ten, but about one magnetic run in fifty ended in another state."}, "notes": ["A learned potential took the relaxation's first steps, and DFT finished it. No distortion of lower symmetry was looked for, except any that an order of spins or orbitals brings, so the crystal may be unstable against one.", "The hull is built from a list of measured and predicted phases of these elements, in the same method. Most of those were relaxed by a learned potential and then loosely by DFT, which in a few left the potential's cell as it was.", "In our tests the cohesive energies of 22 transition metals missed by 0.4 eV per atom on average, and a compound carries its elements' errors in proportion.", "The density takes Tc's mass number as 98.", "The states at the Fermi level are averaged over about 0.1 eV.", "A label such as V1 counts that element's sites, in the structure's order.", "The formation energy is relative to bcc V, hcp Tc and diamond Si.", "Our list of phases has no other structure of this formula, so none was compared.", "Technetium has no stable isotope, so this crystal is radioactive."], "values": {"formation_energy_eV_per_atom": -0.619, "energy_above_hull_meV_per_atom": 0, "cohesive_energy_eV_per_atom": 5.49, "band_gap_eV": 0.0, "states_at_fermi_level_per_eV_per_atom": 0.45, "unenhanced_sommerfeld_coefficient_mJ_per_K2_per_mol_of_atoms": 1.07, "density_g_per_cm3": 6.63, "volume_Å3_per_atom": 12.8, "magnetic_order": "none", "dimensions_of_bonding": 3, "is_polar": false, "nearest_neighbours_Å": {"V–V": 2.32, "V–Tc": 2.36, "V–Si": 2.6}, "neighbours": {"V1": "2 Tc at 2.36 Å (180° apart), 4 Si at 2.60 Å and 8 V at 2.86 Å", "V2": "8 V (2 at 2.32 to 2.34 and 6 at 2.86 to 2.88 Å), 4 Si (3 at 2.60 and 1 at 2.66 Å) and 2 Tc at 2.86 Å", "Tc": "10 V (2 at 2.36 and 8 at 2.86 Å) and 4 Si at 2.63 Å", "Si": "10 V (8 at 2.60 and 2 at 2.66 Å) and 2 Tc at 2.63 Å [icosahedron]"}, "lowest_mixture_of_other_formulas": [{"formula": "V3Si", "space_group": "Pm-3n", "share_of_atoms": 0.5, "formation_energy_eV_per_atom": -0.509, "structure_is_from": "the Materials Project"}, {"formula": "V2TcSi", "space_group": "Ama2", "share_of_atoms": 0.5, "formation_energy_eV_per_atom": -0.657, "structure_is_by_analogy": true}], "energy_above_that_mixture_meV_per_atom": -36}, "structure": {"cell": {"a": 4.661, "c": 4.715}, "sites": [["V", "1a", 0, 0, 0], ["V", "4k", 0.2515, 0.5, 0.2508], ["Tc", "1d", 0, 0, 0.5], ["Si", "2g", 0, 0.5, 0.7578]], "relaxed_in": "r²SCAN", "before_relaxation": {"source": "a guess, made by putting other elements into another crystal's structure, and relaxing or resizing it with learned potentials", "space_group": "P-4m2", "cell": {"a": 4.667, "c": 4.707}, "sites": [["V", "1a", 0, 0, 0], ["V", "4k", 0.2517, 0.5, 0.2516], ["Tc", "1d", 0, 0, 0.5], ["Si", "2g", 0, 0.5, 0.7563]]}}, "notes_on_the_results": {"notes": ["The relaxed crystal is itself among the listed phases, one built by analogy with a form of V₅CrSi₂.", "No lower state came from starting with parallel or opposed spins."]}, "run_times": {"relaxation_and_ground_state": ["The learned potential PET-OMat, first guess at the structure, which DFT may not use (8 atoms): 7 s on 4 vCPUs (Intel Xeon).", "r²SCAN single point, 10 runs: from 10 s (8 atoms, 392 k-points, light settings) to 42 s (16 atoms, 196 k-points, spin-polarised, light settings) on 4 vCPUs (Intel Xeon), summing to 4.0 min.", "r²SCAN single point, 2 runs (16 atoms, 160 k-points, spin-polarised, light settings): 13 to 17 s each on 16 vCPUs (Intel Xeon).", "r²SCAN relaxation (8 atoms, 360 k-points, 5 steps): 24 s on 4 vCPUs (Intel Xeon).", "r²SCAN single point with band energies (8 atoms, 432 k-points, bands at 209 k-points): 34 s on 4 vCPUs (Intel Xeon).", "Together these used 28 vCPU-minutes."]}}